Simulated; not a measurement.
{"formula": "TiSbS2", "space_group": "C2/c", "property": "relaxed structure and formation energy", "method": {"name": "r²SCAN", "program": "dft", "known_error": "On compounds other than oxides and halides in our tests, it missed measured formation enthalpies by 0.06 eV per atom and volumes by 1.6% on average. Its competing phases and elements may have used any of our builds. Put on one zero, their energies agreed within 0.13 meV per atom in nine of ten, but about one magnetic run in fifty ended in another state."}, "notes": ["A learned potential took the relaxation's first steps, and DFT finished it. No distortion of lower symmetry was looked for, except any that an order of spins or orbitals brings, so the crystal may be unstable against one.", "The values with spin–orbit coupling rest on a further run, with no atom moved. All the others leave it out.", "The hull is built from a list of measured and predicted phases of these elements, in the same method. Most of those were relaxed by a learned potential and then loosely by DFT, which in a few left the potential's cell as it was.", "In our tests the cohesive energies of 22 transition metals missed by 0.4 eV per atom on average, and a compound carries its elements' errors in proportion.", "The states at the Fermi level are averaged over about 0.1 eV.", "Our list of phases has no other structure of this formula, so none was compared."], "structure": {"cell": {"a": 16.838, "b": 3.375, "c": 5.965, "beta": 96.16}, "sites": [["Ti", "4c", 0.25, 0.25, 0], ["Sb", "4e", 0, 0.1409, 0.25], ["S", "8f", 0.1644, 0.2445, 0.305]], "relaxed_in": "r²SCAN", "before_relaxation": {"source": "a calculated one from the Alexandria database", "space_group": "C2/c", "cell": {"a": 17.002, "b": 3.367, "c": 5.939, "beta": 96.21}, "sites": [["Ti", "4c", 0.25, 0.25, 0], ["Sb", "4e", 0, 0.1656, 0.25], ["S", "8f", 0.164, 0.2457, 0.3048]]}}, "values": {"formation_energy_eV_per_atom": -1.034, "energy_above_hull_meV_per_atom": 89, "cohesive_energy_eV_per_atom": 4.32, "band_gap_eV": 0.0, "states_at_fermi_level_per_eV_per_atom": 0.51, "unenhanced_sommerfeld_coefficient_mJ_per_K2_per_mol_of_atoms": 1.19, "density_g_per_cm3": 4.61, "volume_Å3_per_atom": 21.07, "magnetic_order": "none", "formation_energy_with_spin_orbit_eV_per_atom": -1.034, "band_gap_with_spin_orbit_eV": 0.0, "states_at_fermi_level_with_spin_orbit_per_eV_per_atom": 0.49, "dimensions_of_bonding": 3, "is_polar": false, "nearest_neighbours_Å": {"Ti–S": 2.42, "Sb–S": 2.77}, "neighbours": {"Ti": "6 S (2 at 2.42, 2 at 2.44 and 2 at 2.45 Å) and 6 Ti (2 at 3.38 and 4 at 3.43 Å) [TiS₆ octahedron]", "Sb": "2 S at 2.77 Å (166° apart) and 2 Sb at 3.13 Å [2 more S at 4.09 Å]", "S": "3 Ti (1 at 2.42, 1 at 2.44 and 1 at 2.45 Å) and 1 Sb at 2.77 Å"}, "lowest_mixture_of_other_formulas": [{"formula": "TiS2", "space_group": "P-3m1", "share_of_atoms": 0.75, "formation_energy_eV_per_atom": -1.498, "structure_is_from": "the Materials Project"}, {"formula": "Sb", "share_of_atoms": 0.25}], "energy_above_that_mixture_meV_per_atom": 89}, "notes_on_the_results": {"notes": ["Through its 6 S, Ti shares edges with 6 Ti. That count leaves out Sb.", "The formation energy is relative to ω-Ti (lower in r²SCAN than its usual form), rhombohedral Sb and orthorhombic S₈.", "No lower state came from starting with parallel or opposed spins. The first, coarse run had moments, which died in the relaxation."]}, "run_times": {"relaxation_and_ground_state": ["The learned potential PET-MAD, first guess at the structure, which DFT may not use (8 atoms): 10 s on 4 vCPUs (AMD EPYC).", "r²SCAN single point, 3 runs (8 atoms): from 7 s (240 k-points, light settings) to 9 s (225 k-points, light settings) on 4 vCPUs (AMD EPYC), summing to 25 s.", "r²SCAN single point, 7 runs: from 4 s to 30 s (both of those: 8 atoms, 225 k-points, spin-polarised, light settings) on 16 vCPUs, summing to 85 s.", "r²SCAN relaxation, 3 runs (8 atoms): from 13 s (540 k-points, 4 steps) to 23 s (288 k-points, spin-polarised, 6 steps) on 16 vCPUs, summing to 53 s.", "r²SCAN single point with band energies (8 atoms, 288 k-points, bands at 341 k-points): 13 s on 16 vCPUs (AMD EPYC).", "r²SCAN single point with density of states (8 atoms, 135 k-points, 1,080-point k-mesh for the density of states): 10 s on 16 vCPUs (AMD EPYC).", "r²SCAN+SOC single point with density of states (8 atoms, 135 k-points, 1,080-point k-mesh for the density of states): 20 s on 16 vCPUs (AMD EPYC).", "Together these used 51 vCPU-minutes."]}}